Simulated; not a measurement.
{"formula": "Ba2Pd6AuSb", "space_group": "C2/m", "property": "Bader charges", "method": {"name": "r²SCAN, with Bader's analysis of the density", "program": "our DFT code", "known_error": "In our tests on over 100 crystals, our DFT code's and VASP's mean charges of an element differed by 0.01 e in the median, and by about 0.3 e at most, in perchlorates, where our DFT code's match a calculation with all the electrons."}, "notes": ["Sites are numbered by element in the order of the structure's list, and are given only where an element's atoms differ by 0.05 e or more.", "A Bader charge is not an oxidation state: in a salt it's usually smaller, and in an alloy it also counts how the atoms share the space.", "Our own script averages the atoms' charges, and gives any maximum of the density on a bond between two like atoms of a non-metal or metalloid to those atoms.", "Electrons between the atoms, as in an electride, count as an atom's unless the density has a maximum there.", "The values leave out spin–orbit coupling."], "values": {"mean_charges_e": {"Ba": 1.35, "Pd": -0.4, "Au": -0.56, "Sb": 0.27}, "charges_of_unlike_sites_e": {"Pd1": -0.32, "Pd2": -0.44}, "mean_basin_volumes_Å3": {"Ba": 26.8, "Pd": 21.7, "Au": 25.3, "Sb": 23.5}}, "structure": {"cell": {"a": 12.654, "b": 5.586, "c": 8.992, "beta": 133.03}, "sites": [["Ba", "4i", 0.2674, 0, 0.8081], ["Pd", "4i", 0.2483, 0, 0.4025], ["Pd", "8j", 0.0153, 0.2412, 0.2771], ["Au", "2a", 0, 0, 0], ["Sb", "2d", 0, 0.5, 0.5]], "relaxed_in": "r²SCAN", "starting_structure": "a calculated one from the Alexandria database"}, "ground_state": {"method": "r²SCAN", "program": "our DFT code", "energy_above_hull_meV_per_atom": 42, "magnetic_order": "none"}, "run_times": {"this_property": ["Our DFT code, r²SCAN single point with Bader charges (10 atoms, 384 k-points): 20 s on 16 vCPUs (AMD EPYC)."]}}